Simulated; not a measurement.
{"series": "Responses to fields and strains: Hf0.5Zr0.5O2 with n Al on cation sites, n Ga on cation sites and n anion vacancies, in a cell of 32 formula units, stress-free", "what_changes": "the number n", "about": "These values are gathered from the members' own records, and the series may have further members that aren't given here. A pair of members is compared in the methods that have both. The methods disagree on it if two put it in opposite orders, each by more than any stated margin, and it's otherwise too close to tell if one is within that margin. Signs are counted likewise. A percentage is null where the mean size is within the margin. Agreement between methods doesn't show that they're right.", "quantities": [{"quantity": "the polar phase's mean static permittivity", "methods_and_checks": ["DFT, for one domain at 0 K, from structures that the learned potential PET-MAD proposed. Each functional has its own relaxations. Against measurements, the static permittivity of stress-free cells in r²SCAN+rVV10 had errors of −31 to +145% (8 values) in HfO2 and its alloys and −11 to +27% (6 values) in ZrO2 and its alloys."], "members": [{"member": "n = 0 (Hf16Zr16O64)", "r²SCAN+rVV10": 22.9, "r²SCAN": 23.6, "PBEsol": 24.2, "LDA": 22.7, "HSE06": 22.7}, {"member": "n = 1 (Hf15Zr15AlGaO63)", "r²SCAN+rVV10": 24.8, "r²SCAN": 25.4, "PBEsol": 26.3, "LDA": 25.0, "HSE06": 24.4}, {"member": "n = 2 (Hf14Zr14Al2Ga2O62)", "note": "In r²SCAN+rVV10, r²SCAN, PBEsol and HSE06 the polar cell lies 25 to 28% of the way from the pure phase to the tetragonal phase, so its piezoelectric constants can be far from an undistorted one's.", "r²SCAN+rVV10": 23.9, "r²SCAN": 24.4, "PBEsol": 25.3, "LDA": 25.0, "HSE06": 23.9}], "agreement": {"margin": 0.2, "all methods": {"on_each_member's_sign": {"agree": 3, "disagree": 0}, "on_each_pair's_order": {"agree": 2, "disagree": 0, "too_close_to_tell": 1}}, "r²SCAN against r²SCAN+rVV10": {"on_each_member's_sign": {"agree": 3, "disagree": 0}, "on_each_pair's_order": {"agree": 3, "disagree": 0}, "mean_difference": 0.6, "mean_absolute_difference_as_percent_of_the_mean_size": 2.5, "mean_absolute_difference_in_changes_between_members_as_percent_of_their_mean_size": 10.5}, "PBEsol against r²SCAN+rVV10": {"on_each_member's_sign": {"agree": 3, "disagree": 0}, "on_each_pair's_order": {"agree": 3, "disagree": 0}, "mean_difference": 1.4, "mean_absolute_difference_as_percent_of_the_mean_size": 5.9, "mean_absolute_difference_in_changes_between_members_as_percent_of_their_mean_size": 10.5}, "LDA against r²SCAN+rVV10": {"on_each_member's_sign": {"agree": 3, "disagree": 0}, "on_each_pair's_order": {"agree": 2, "disagree": 0, "too_close_to_tell": 1}, "mean_difference": 0.367, "mean_absolute_difference_as_percent_of_the_mean_size": 2.1, "mean_absolute_difference_in_changes_between_members_as_percent_of_their_mean_size": 68.4}, "HSE06 against r²SCAN+rVV10": {"on_each_member's_sign": {"agree": 3, "disagree": 0}, "on_each_pair's_order": {"agree": 3, "disagree": 0}, "mean_difference": -0.2, "mean_absolute_difference_as_percent_of_the_mean_size": 0.8, "mean_absolute_difference_in_changes_between_members_as_percent_of_their_mean_size": 21.1}}}, {"quantity": "the polar phase's e33, in C/m²", "methods_and_checks": ["DFT, for one domain at 0 K, from structures that the learned potential PET-MAD proposed. Each functional has its own relaxations. Signs are for an axis along the polarisation, as counted from the fluorite structure. This quantity wasn't checked against measurements in HfO2 or ZrO2."], "members": [{"member": "n = 0 (Hf16Zr16O64)", "r²SCAN+rVV10": -1.52, "r²SCAN": -1.37, "PBEsol": -1.44, "LDA": -1.61, "HSE06": -1.35}, {"member": "n = 1 (Hf15Zr15AlGaO63)", "r²SCAN+rVV10": -1.42, "r²SCAN": -1.2, "PBEsol": -1.44, "LDA": -1.51, "HSE06": -1.18}, {"member": "n = 2 (Hf14Zr14Al2Ga2O62)", "note": "In r²SCAN+rVV10, r²SCAN, PBEsol and HSE06 the polar cell lies 25 to 28% of the way from the pure phase to the tetragonal phase, so its piezoelectric constants can be far from an undistorted one's.", "r²SCAN": -1.35, "PBEsol": -1.42, "LDA": -1.67, "HSE06": -1.37}]}, {"quantity": "the polar phase's d33 with its plane clamped, in pm/V", "methods_and_checks": ["DFT, for one domain at 0 K, from structures that the learned potential PET-MAD proposed. Each functional has its own relaxations. Signs are for an axis along the polarisation, as counted from the fluorite structure. This quantity wasn't checked against measurements in HfO2 or ZrO2."], "members": [{"member": "n = 0 (Hf16Zr16O64)", "r²SCAN+rVV10": -3.88, "r²SCAN": -3.48, "PBEsol": -3.82, "LDA": -4.16, "HSE06": -3.32}, {"member": "n = 1 (Hf15Zr15AlGaO63)", "r²SCAN+rVV10": -3.91, "r²SCAN": -3.17, "PBEsol": -4.37, "LDA": -4.25, "HSE06": -3.05}, {"member": "n = 2 (Hf14Zr14Al2Ga2O62)", "note": "In r²SCAN+rVV10, r²SCAN, PBEsol and HSE06 the polar cell lies 25 to 28% of the way from the pure phase to the tetragonal phase, so its piezoelectric constants can be far from an undistorted one's.", "r²SCAN": -3.79, "PBEsol": -4.02, "LDA": -4.58, "HSE06": -3.89}]}, {"quantity": "the tetragonal phase's mean static permittivity", "methods_and_checks": ["DFT, for one domain at 0 K, from structures that the learned potential PET-MAD proposed. Each functional has its own relaxations. Against measurements, the static permittivity of stress-free cells in r²SCAN+rVV10 had errors of −31 to +145% (8 values) in HfO2 and its alloys and −11 to +27% (6 values) in ZrO2 and its alloys."], "members": [{"member": "n = 0 (Hf16Zr16O64)", "r²SCAN+rVV10": 60.2, "r²SCAN": 77.3, "PBEsol": 63.4, "LDA": 46.2, "HSE06": 62.9}, {"member": "n = 1 (Hf15Zr15AlGaO63)", "note": "In r²SCAN+rVV10, r²SCAN, PBEsol and HSE06 the tetragonal cell has distorted with the cell's own period, and only 53 to 61% of the Hf and Zr that could have eight bonds keep them. That can halve its permittivity. The other methods are in a less distorted form. In r²SCAN+rVV10 the tetragonal cell would deform if it were wholly free, so its permittivity is only that of a held cell. The other methods weren't tested for that. The tetragonal phase's ions don't respond linearly to fields of ±1 MV/cm in r²SCAN+rVV10, so its linear values may hold only for much smaller ones. The tetragonal phase's atoms moved further after its cell was relaxed, which leaves a stress of 0.3 GPa in r²SCAN+rVV10.", "PBEsol": 37.7, "LDA": 40.8, "HSE06": 40.8}, {"member": "n = 2 (Hf14Zr14Al2Ga2O62)", "note": "In every method the tetragonal cell has distorted with the cell's own period, and only 38 to 52% of the Hf and Zr that could have eight bonds keep them. That can halve its permittivity.", "r²SCAN+rVV10": 29.1, "r²SCAN": 29.4, "PBEsol": 31.4, "LDA": 30.8, "HSE06": 28.1}]}, {"quantity": "the monoclinic phase's mean static permittivity", "methods_and_checks": ["DFT, for one domain at 0 K, from structures that the learned potential PET-MAD proposed. Each functional has its own relaxations. Against measurements, the static permittivity of stress-free cells in r²SCAN+rVV10 had errors of −31 to +145% (8 values) in HfO2 and its alloys and −11 to +27% (6 values) in ZrO2 and its alloys."], "members": [{"member": "n = 0 (Hf16Zr16O64)", "r²SCAN+rVV10": 18.5, "r²SCAN": 18.8, "PBEsol": 19.4, "LDA": 18.5, "HSE06": 18.1}, {"member": "n = 1 (Hf15Zr15AlGaO63)", "r²SCAN+rVV10": 18.3, "r²SCAN": 18.5, "PBEsol": 19.1, "LDA": 18.3, "HSE06": 17.9}, {"member": "n = 2 (Hf14Zr14Al2Ga2O62)", "r²SCAN+rVV10": 17.8, "r²SCAN": 18.2, "PBEsol": 18.6, "LDA": 17.7, "HSE06": 17.9}], "agreement": {"margin": 0.2, "all methods": {"on_each_member's_sign": {"agree": 3, "disagree": 0}, "on_each_pair's_order": {"agree": 0, "disagree": 0, "too_close_to_tell": 3}}, "r²SCAN against r²SCAN+rVV10": {"on_each_member's_sign": {"agree": 3, "disagree": 0}, "on_each_pair's_order": {"agree": 2, "disagree": 0, "too_close_to_tell": 1}, "mean_difference": 0.3, "mean_absolute_difference_as_percent_of_the_mean_size": 1.6, "mean_absolute_difference_in_changes_between_members_as_percent_of_their_mean_size": 28.6}, "PBEsol against r²SCAN+rVV10": {"on_each_member's_sign": {"agree": 3, "disagree": 0}, "on_each_pair's_order": {"agree": 2, "disagree": 0, "too_close_to_tell": 1}, "mean_difference": 0.833, "mean_absolute_difference_as_percent_of_the_mean_size": 4.6, "mean_absolute_difference_in_changes_between_members_as_percent_of_their_mean_size": 14.3}, "LDA against r²SCAN+rVV10": {"on_each_member's_sign": {"agree": 3, "disagree": 0}, "on_each_pair's_order": {"agree": 2, "disagree": 0, "too_close_to_tell": 1}, "mean_difference": -0.0333, "mean_absolute_difference_as_percent_of_the_mean_size": 0.2, "mean_absolute_difference_in_changes_between_members_as_percent_of_their_mean_size": 14.3}, "HSE06 against r²SCAN+rVV10": {"on_each_member's_sign": {"agree": 3, "disagree": 0}, "on_each_pair's_order": {"agree": 0, "disagree": 0, "too_close_to_tell": 3}, "mean_difference": -0.233, "mean_absolute_difference_as_percent_of_the_mean_size": 1.6, "mean_absolute_difference_in_changes_between_members_as_percent_of_their_mean_size": 71.4}}}]}